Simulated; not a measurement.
{"material": "bilayer NbTe₂Cl₂", "family": "van der Waals bilayers", "design": {"layer": "NbTe2Cl2"}, "method": "The DFT code. r²SCAN+rVV10 with PAW at 500 eV (700 eV for the lattice) and 0.1 eV of Gaussian smearing, on two layers in about 14 Å or more of vacuum. The lattice and atoms are relaxed, and again with the layers pressed up to 1.2 Å closer, and the lower minimum is kept. Then one layer is moved in steps of 0.1 to 0.25 Å, and the planes of atoms are nudged. Band gaps are found on a k-mesh, where any spin–orbit shift is r²SCAN's, and any shift to HSE06 is interpolated from a mesh that may be coarser.", "check_against_measurements": {"summary": "Against the shear modes of few-layer graphene, hBN and 18 stacks of chalcogenides, measured by Raman scattering or pump and probe, the mean shear stiffness was 38% off in a change between two of them, and it met the check's bar only without Bi₂Te₃ (Zhao et al., 2014), which had been set aside beforehand. It was too low in every case, and by 26 to 62% in the tellurides, among them MnBi₂Te₄ (Bartram et al., 2022), the only magnet or ternary, and one crystal's softer direction was threefold off (Froehlicher et al., 2017). Against breathing modes the normal stiffness was too low in 17 of 20 crystals, and most of its error is from Bi₂Te₃ and MnBi₂Te₄, whose measurements others contradict. The gap was 0.15 Å wider on average than 26 bulk crystals' (Crystallography Open Database), or 0.08 Å without the four whose outermost atoms are pnictogens. The work of separation missed its bar, and at 0.19 J/m² off in a change did no better than predicting none.", "properties": {"shear stiffness": {"bar": "met", "least_change_taken_as_resolved": "40%"}, "normal stiffness": {"bar": "missed, with an error in a change of 76% on all 20 crystals, against a bar of 28%, and 104% for predicting no change", "least_change_taken_as_resolved": "80%"}, "gap between the layers": {"bar": "missed, with an error in a change of 0.33 Å, against a bar of 0.15, and 0.64 for predicting no change", "least_change_taken_as_resolved": "0.35 Å"}}, "failed": {"work of separation": "an error in a change of 0.19 J/m², against a bar of 0.10 and 0.19 for predicting no change"}}, "no_result": "The stack has no clear minimum of energy near its relaxed structure.", "run_times": ["r²SCAN+rVV10 relaxation of the lattice in the DFT code, 2 runs (20 atoms): 434 to 567 s each on 16 vCPUs (AMD EPYC).", "r²SCAN+rVV10 relaxation, 3 runs (10 to 20 atoms): 25 to 225 s each on 16 vCPUs (AMD EPYC).", "r²SCAN+rVV10 single points, 13 runs (20 atoms): 76 to 784 s each on 16 vCPUs (AMD EPYC, Intel Xeon)."]}